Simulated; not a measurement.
{"formula": "KPrF4", "space_group": "Pnma", "property": "band gap", "method": {"name": "HSE06, without phonons or spin–orbit coupling", "program": "our DFT code"}, "notes": ["HSE06's band edges were sought on its k-mesh, at points where the ground state's bands lie at or near their edges, and where its own levels pointed to a narrower gap. So a place that symmetry doesn't fix is usually taken from those bands, and is only rough.", "Real 4f levels can lie within the gap, and absorb light below it.", "Coordinates of k are in the reciprocal axes of the conventional cell.", "The remaining notes are on the crystal's structure and ground state.", "Pr is calculated as trivalent, with its 4f electrons held in the core, so their moment and levels are left out. Its PAW file is pslibrary's, regenerated with an added f projector that was set by agreement with VASP.", "Pr's filled 4f level can really lie above the anions' bands, and narrow the gap greatly. Pr₂O₃'s measured optical gap is 3.9 eV (quoted by Boust et al., arXiv:2110.00400), while in our test HSE06 gave 5.3 with Pr's 4f shell frozen."], "caution": "The crystal's structure or ground state is in some doubt; see the notes after the results.", "values": {"band_gap_eV": 9.42, "gap_type": "indirect", "valence_top_at": "near k = (0, 0.2, 0)", "conduction_bottom_at": "Γ", "least_direct_gap_eV": 9.47, "least_direct_gap_at": "Γ"}, "structure": {"cell": {"a": 6.257, "b": 3.78, "c": 15.594}, "sites": [["K", "4c", 0.2213, 0.25, 0.203], ["Pr", "4c", 0.2517, 0.25, 0.9386], ["F", "4c", 0.0053, 0.25, 0.0593], ["F", "4c", 0.0886, 0.25, 0.8045], ["F", "4c", 0.1014, 0.25, 0.3646], ["F", "4c", 0.1373, 0.25, 0.5365]], "relaxed_in": "r²SCAN", "starting_structure": "a measured one from the Crystallography Open Database"}, "ground_state": {"method": "r²SCAN", "program": "our DFT code", "energy_above_hull_meV_per_atom": 0, "band_gap_eV": 8.1, "magnetic_order_without_4f_moments": "none"}, "notes_on_the_results": {"notes": ["The remaining notes are on the crystal's structure and ground state.", "Learned potentials relaxed some other structures of this formula and put them higher, and DFT didn't calculate them, so one may still be lower."], "on_the_method": {"known_error": "In our tests on 19 halides to which it gave over 6 eV, HSE06 was 2 eV narrower than the measured gap on average."}}, "run_times": {"this_property": ["Our DFT code, HSE06 single point with band energies (24 atoms, 18 k-points, bands at 8 k-points): 3.2 min on 16 vCPUs (AMD EPYC)."]}}